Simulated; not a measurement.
{"property": "binding of a point defect to a dislocation", "host": "InP", "host_structure": "zinc-blende", "dislocation": "perfect 60° dislocation", "burgers_vector": "1/2⟨110⟩, 4.18 Å long", "line": "⟨110⟩", "glide_plane": "{111}", "core": "In core", "form": "glide set, with a 5/7 ring and a single period (rings as seen along the line)", "defect": "P in place of In", "series": ["Substitutes for In, and its vacancy, at the perfect 60° dislocation (In core) in InP, by defect", "P in place of In at the dislocations of InP, by dislocation"], "definition": "The defect's energy in the perfect crystal less that at its best place found at the core, each over the same cell without it, so that a positive value means attraction. The defect is defined by the atoms added and removed, and may take any shape. The main value has the Fermi level at the middle of each method's own gap, and on each side the charge that HSE06 makes stable there, among those found. The cores' own bands keep their filling.", "cell": "A periodic cell of 576 atoms, 16.7 Å long along the line, has two straight dislocations of opposite sign. Each lies 20 Å from the nearest other, and the cell was strained to cancel its mean stress, except along the line. They were begun undissociated, and the cell is too small for widely split partials. The two cores are chemically unlike, and can carry opposite charges, which shifts each one's electrostatic potential. One dislocation takes the defect.", "method": "Plane-wave PAW DFT in our DFT code, at 0 K, with no vibrations or spin–orbit coupling. Every run has a cutoff of 330 eV (the middle of its fade, and below the program's default for many elements) and Gaussian smearing of 0.01 eV. r²SCAN relaxed the structures, at its own lattice. The values in HSE06 and a dielectric-dependent r²SCAN hybrid (10.3% exact exchange, which is 1/ε∞ in r²SCAN) are single points on those. Each supercell's energy follows our DFT code's search for lower electronic states, magnetic ones included. The reference is a perfect supercell of 576 atoms with the same length along the line. Forces are under 0.02 eV/Å, at the k-point (¼, ¼, ¼). Charged cells have Kumagai and Oba's correction, with r²SCAN's static permittivity (a mean of 12.7), and the two cells are aligned by the potential at the atoms farthest from the cores. A charge counts only where our own test finds its carriers bound to the defect, and not spread through the cell or along a core. A carrier that only a hybrid's own relaxation would trap is missed.", "search": "At the core the learned potential PET-MAD made 56 relaxations, from unlike sites and from random leaps. At each charge of the main search another learned potential relaxed 36 starts. DFT relaxed 13 structures: the lowest of those and some sites picked for their strain or bonding, and at other charges its own lowest and some with a bond opened. The perfect crystal was searched likewise, with 12 in DFT.", "known_errors": "This kind of calculation missed its small check against measurements. In Si, r²SCAN binds neutral O 44% and neutral B 90% more strongly than measured, and neutral Au 53% more weakly, though measurements average over sites. A weaker check of sites, mostly against images of nitride alloys, passed with 9 of 10: in eight cases in GaN, AlN and diamond (four from one experiment) r²SCAN puts the solute on the observed side of the core, as its size alone would, and in GaN it picks the dislocation that gathers more Al, but not the one that gathers more Mg. Binding energies in other hosts, and the charge levels, are unchecked. In 15 repeats, a cell with 1.8 times the atoms changed r²SCAN's binding by 0.025 eV (3%) on average, and by up to 0.08 eV (20%) for a charged dopant in GaAs. In 5, a longer line changed it by 0.016 eV (1%) on average. In 29 random cases, two searches from different seeds, one twice as wide and neither with exchanges of atoms, gave main values within 0.05 eV in 25. For a vacancy and an interstitial in SiC they differed by 0.6 and 0.7 eV (19 and 66%). In 6 cases the energy at some charge differed by over 0.1 eV, so the other charges and the levels are less sure. On 67 bindings in 14 semiconductors, r²SCAN in VASP differed by 0.024 eV (2%) on average, and at most by 0.18 eV (43%), for Cu in InP. That leaves out five in which VASP ended in another spin state, and those in which it gave no value. In 58 tests of r²SCAN, PBEsol and RPBE on small cells, these settings gave forces within 0.5% of those at 600 eV with the default cores.", "charge": {"at_the_core": 0, "in_the_perfect_crystal": 2}, "binding_energy_eV": {"r²SCAN": 2.35, "HSE06": 2.22, "dielectric-dependent r²SCAN hybrid": 2.4}, "agreement": "All find attraction. They span 0.18 eV, or 8% of their mean size.", "by_charge": {"+2": {"r²SCAN at the core": "leaves holes in a band", "r²SCAN in the perfect crystal": "4 P at 2.25–2.26 Å, 0.0 μB"}, "+1": {"r²SCAN at the core": "not calculated", "r²SCAN in the perfect crystal": "4 P at 2.34–2.37 Å, 1.0 μB"}, "0": {"r²SCAN at the core": "2 P at 2.19–2.21 Å, 0.0 μB", "r²SCAN in the perfect crystal": "3 P at 2.25 Å, 0.0 μB", "binding_eV": {"r²SCAN": 2.84, "HSE06": 2.91}}, "−2": {"r²SCAN at the core": "leaves electrons in a band", "r²SCAN in the perfect crystal": "leaves electrons in a band"}}, "charge_levels": {"about": "Transitions between the charges that count, in eV above the perfect crystal's valence edge, so with no shallow, hydrogen-like ones. HSE06 has only the charges that r²SCAN makes stable, or nearly so, in or near its gap, at the core or in the crystal. The core's are given only within the window in which the clean core stays neutral, as judged by the clean array's bands and by opening or forming a bond to trap two carriers, with like trials of one.", "r²SCAN": {"crystal's_gap": 1.03, "in_the_perfect_crystal": {"+2/+1": 0.7, "+1/0": 0.82}, "window": [0.22, 0.89], "at_the_core": "none found", "binding_eV_with_the_Fermi_level_at_the_window's_ends": [1.76, 2.84]}, "HSE06": {"crystal's_gap": 1.36, "in_the_perfect_crystal": {"+2/+1": 1.0, "+1/0": 1.05}, "window": [0.24, 1.2], "at_the_core": "none found", "binding_eV_with_the_Fermi_level_at_the_window's_ends": [1.34, 2.91]}}, "by_place": {"about": "r²SCAN's binding at each unlike place that it relaxed, with the charge 0 there and in the perfect crystal.", "columns": ["x from the core's middle (Å)", "y", "the clean site's volume (% over the crystal's)", "nearest atoms", "binding (eV)"], "rows": [[0.0, 1.2, 22.7, "2 P at 2.19–2.21 Å", 2.84], [-0.1, 1.3, 22.7, "2 P + 1 In at 2.22–2.67 Å", 2.48], [-1.6, 4.3, -5.5, "3 P at 2.20–2.24 Å", 1.54], [2.6, 1.0, 2.7, "3 P at 2.24–2.28 Å", 1.4], [1.9, 4.5, -5.2, "3 P at 2.20–2.21 Å", 0.84], [-9.6, -9.7, 0.0, "4 P at 2.30–2.80 Å", 0.03, "between the dislocations"]]}, "structures_in_r²SCAN": {"about": "Of the main states. Atoms are given in Å from the guest, with z along the line, and at the core y normal to {111}. The crystal's nearest neighbours are 2.56 Å apart. A Löwdin charge depends on its basis, and suits only a comparison of the two places.", "clean_core": {"period_ang": 4.18, "in_8.35_ang_of_line": {"rings_of_3_4_5_or_7_atoms": {"5": 2, "7": 6}, "atoms_without_their_four_usual_neighbours": {"In bonded to 1 In and 2 P": 2, "In bonded to 1 In and 3 P": 2}}, "shortest_and_longest_bonds_ang": {"In–P": [2.48, 2.73], "In–In": [2.75, 2.75]}, "least_and_greatest_bond_angle_deg": [92, 144]}, "at_the_core": {"ang_from_the_core's_middle": 1.2, "side": "the extra half-plane's (compressed)", "clean_site's_Voronoi_volume_percent_over_the_crystal's": 22.7, "clean_site's_neighbours": {"In": 1, "P": 2}, "electron's_potential_energy_at_the_clean_site_over_the_far_atoms'_eV": -0.26, "nearest_atoms": "2 P at 2.19–2.21 Å", "ang_off_its_site": 0.84, "host_atoms_that_moved_over_0.3_bonds": 0, "Lowdin_charge_e": 0.0, "moment_added_to_the_cell_muB": 0.0, "atoms": ["P 0.00 0.00 0.00", "P -0.38 2.16 0.02", "P -1.84 -1.10 0.56", "In 2.34 -0.21 1.39", "In 0.06 -0.20 -3.19", "In 2.00 3.09 -0.28", "In -3.34 -0.44 -1.53", "P 3.55 -1.37 -0.55", "In 2.72 -0.34 -2.69", "In -1.23 -3.71 0.91", "In -1.49 3.07 -2.12", "In -1.52 3.07 2.12", "P 3.04 2.19 1.82", "In -3.25 -0.37 2.62", "P -2.10 -1.36 -3.57", "P 3.13 2.17 -2.36"]}, "in_the_perfect_crystal": {"nearest_atoms": "4 P at 2.25–2.26 Å", "ang_off_its_site": 0.0, "host_atoms_that_moved_over_0.3_bonds": 0, "Lowdin_charge_e": 0.51, "moment_added_to_the_cell_muB": 0.0, "charge_correction_eV": 0.22, "atoms": ["P 0.00 0.00 0.00", "P 0.00 2.25 0.00", "P -2.13 -0.75 0.00", "P 1.06 -0.75 -1.85", "P 1.06 -0.75 1.85", "In -1.22 3.34 -2.11", "In -3.56 0.04 -2.11", "In 3.61 0.04 -2.03", "In 3.61 0.04 2.03", "In 2.44 3.34 0.00", "In -3.56 0.04 2.12", "In 1.17 -3.42 2.03", "In -1.22 3.34 2.12", "In 1.17 -3.42 -2.02", "In -2.34 -3.42 0.00", "In -0.05 0.04 -4.15", "In -0.05 0.04 4.16"]}}, "run_times": ["r²SCAN relaxation of the host alone in the dipole's cell, with a search for lower electronic states, in our DFT code (576 atoms): 53 s on one H200.", "a search of a defect's sites and shapes, with the learned potential PET-MAD, 2 runs (576 atoms): 258 to 280 s each on 16 vCPUs (AMD EPYC).", "r²SCAN relaxation of the defect in the dipole's cell, with a search for lower electronic states, in our DFT code, 13 runs (576 atoms): 52 to 468 s each on one H100.", "relaxations with a learned potential, and not DFT, 7 runs (576 atoms): 4 to 9 s each on one shared H100.", "r²SCAN relaxation of the host after the guest has left, in the dipole's cell, with a search for lower electronic states, in our DFT code, 3 runs (576 atoms): 57 to 67 s each on one H100.", "HSE06 single point of the defect in the dipole's cell, with a search for lower electronic states, in our DFT code (576 atoms): 123 s on one H100.", "HSE06 single point of the host alone in the dipole's cell, with a search for lower electronic states, in our DFT code (576 atoms): 116 s on one H100.", "r²SCAN relaxation of carriers that the clean core traps, in the dipole's cell, with a search for lower electronic states, in our DFT code, 6 runs (576 atoms): 145 to 476 s each on one H100.", "HSE06 single point of carriers that the clean core traps, in the dipole's cell, with a search for lower electronic states, in our DFT code, 3 runs (576 atoms): 125 to 128 s each on one H100.", "dielectric-dependent r²SCAN hybrid single point of the defect in the dipole's cell, with a search for lower electronic states, in our DFT code (576 atoms): 151 s on one H100.", "dielectric-dependent r²SCAN hybrid single point of the host alone in the dipole's cell, with a search for lower electronic states, in our DFT code (576 atoms): 153 s on one H100.", "r²SCAN relaxation of the host alone in the perfect supercell, with a search for lower electronic states, in our DFT code (576 atoms): 46 s on one H100.", "r²SCAN relaxation of the defect in the perfect supercell, with a search for lower electronic states, in our DFT code, 12 runs (576 atoms): 49 to 137 s each on one H100.", "HSE06 single point of the defect in the perfect supercell, with a search for lower electronic states, in our DFT code, 3 runs (576 atoms): 130 to 138 s each on one H100.", "HSE06 single point of the host alone in the perfect supercell, with a search for lower electronic states, in our DFT code (576 atoms): 111 s on one H200.", "dielectric-dependent r²SCAN hybrid single point of the defect in the perfect supercell, with a search for lower electronic states, in our DFT code (576 atoms): 163 s on one H100.", "dielectric-dependent r²SCAN hybrid single point of the host alone in the perfect supercell, with a search for lower electronic states, in our DFT code (576 atoms): 148 s on one H200."]}